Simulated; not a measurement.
{"formula": "Ba2V2O7", "space_group": "C2/m", "property": "electric field gradients and quadrupole couplings", "method": {"name": "r²SCAN", "program": "dft", "known_error": "In our tests on 74 crystals, 83 quadrupole couplings of various elements lay typically 10% from the measured ones, and within 25% four times in five, though small ones can be far off."}, "notes": ["The gradients are for atoms at rest. Vzz is the tensor's principal value of largest size. A coupling is the size of eQVzz/h, for the isotope's tabulated quadrupole moment Q (Stone, IAEA, INDC(NDS)-0833, 2021). A site's number counts its element's sites in the structure's order.", "The remaining notes are on the crystal's structure and ground state.", "In our tests on thirteen oxides of pentavalent V, the gap in r²SCAN was from 13% narrower than the measured one to 30% wider, and more often wider."], "caution": "The crystal's structure or ground state is in some doubt; see the notes after the results.", "structure": {"cell": {"a": 8.005, "b": 10.128, "c": 5.053, "beta": 99.84}, "sites": [["Ba", "4g", 0, 0.2951, 0], ["V", "4i", 0.2138, 0, 0.43], ["O", "2c", 0, 0, 0.5], ["O", "4i", 0.3537, 0, 0.7186], ["O", "8j", 0.2426, 0.1368, 0.2519]], "relaxed_in": "r²SCAN", "starting_structure": "a calculated one from the Alexandria database"}, "values": {"sites": {"Ba": {"Vzz_1e21_V_per_m2": 11.2, "asymmetry": 0.76, "isotope": "137Ba", "quadrupole_coupling_size_MHz": 63.7, "highest_NQR_line_MHz": 34.8}, "V": {"Vzz_1e21_V_per_m2": 2.81, "asymmetry": 0.1, "Vzz_axis": "towards a neighbouring O", "isotope": "51V", "quadrupole_coupling_size_MHz": 3.54, "highest_NQR_line_MHz": 0.757}, "O1": {"Vzz_1e21_V_per_m2": 4.33, "asymmetry": 0.2, "isotope": "17O", "quadrupole_coupling_size_MHz": 2.68, "highest_NQR_line_MHz": 0.798}, "O2": {"Vzz_1e21_V_per_m2": -2.0, "asymmetry": 0.72, "isotope": "17O", "quadrupole_coupling_size_MHz": 1.24, "highest_NQR_line_MHz": 0.342}, "O3": {"Vzz_1e21_V_per_m2": -2.17, "asymmetry": 0.63, "isotope": "17O", "quadrupole_coupling_size_MHz": 1.34, "highest_NQR_line_MHz": 0.377}}}, "ground_state": {"method": "r²SCAN", "program": "dft", "energy_above_hull_meV_per_atom": 64, "magnetic_order": "none"}, "notes_on_the_results": {"notes": ["By Löwdin's projections, V's d orbitals hold 3.28 electrons, and dxy + dx²−y² − (dxz + dyz)/2 − dz² is +0.15, with z along the axis of Vzz. These counts move charge from anions to cations, so they compare only between sites with like neighbours, and to about 0.03 electron. A positive imbalance makes Vzz more positive, but uneven p orbitals, which aren't counted, often outweigh it.", "The remaining notes are on the crystal's structure and ground state.", "The crystal lies 64 meV per atom above another structure of this formula, one from the Materials Project in space group P-1."]}, "run_times": {"this_property": ["r²SCAN single point with electric field gradients (11 atoms, 200 k-points): 14 s on 4 vCPUs (AMD EPYC).", "r²SCAN single point (11 atoms, 200 k-points): 18 s on 4 vCPUs (AMD EPYC).", "Together these used 2.1 vCPU-minutes."]}}